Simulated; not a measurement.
{"formula": "BN", "space_group": "F-43m", "property": "the elastic constants, and the bulk, shear and Young's moduli", "method": {"name": "small strains, starting from the crystal as relaxed in vdW-DF3-opt2", "program": "VASP 6.6.1", "run_in": "vdW-DF3-opt2", "as_run": ["VASP strained the relaxed crystal, in vdW-DF3-opt2."], "in_general": "The cell is strained slightly along each independent direction, its atoms are relaxed, and the elastic constants are read from the stresses, in the ground state's own method and magnetic order. The moduli are Hill's means for a dense polycrystal at 0 K. They say how a perfect crystal gives at first, and nothing of when it yields or breaks. Our DFT code, VASP or ABINIT gives the forces and stresses, and our own scripts fit the constants to them. Outside our DFT code they also relax the atoms, and they correct VASP's stress for its cutoff."}, "notes": ["VASP strained the relaxed crystal, in vdW-DF3-opt2."], "structure": {"cell": {"a": 3.616}, "sites": [["B", "4a", 0, 0, 0], ["N", "4c", 0.25, 0.25, 0.25]], "relaxed_in": "vdW-DF3-opt2", "starting_structure": "a measured one from the Crystallography Open Database"}, "values": {"bulk_modulus_in_GPa": 378, "shear_modulus_in_GPa": 385, "Young's_modulus_in_GPa": 863}, "notes_on_the_results": {"notes": ["Elastic constants in GPa (atoms relaxed under strains of about 1%): C₁₁ = 786, C₁₂ = 175, C₄₄ = 450.", "A polycrystal, by Hill's mean: bulk modulus 378 GPa, shear modulus 385 GPa, Young's modulus 863 GPa, Poisson's ratio 0.12."]}, "run_times": {"this_calculation": ["The learned potential PET-OMat, finite-difference Hessian to precondition DFT's relaxation, 2 runs (2 atoms): 10 s each on 4 vCPUs (AMD EPYC).", "VASP, vdW-DF3-opt2 relaxation in a fixed cell for the elastic constants, 2 runs (2 atoms, 11×11×11 k-mesh, 2 steps): 11 to 17 s each on 16 vCPUs (AMD EPYC).", "Together these used 8.8 vCPU-minutes."]}}